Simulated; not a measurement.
{"formula": "CuVO3", "space_group": "R-3", "property": "point defect", "of": {"defect": "Cu on V's site"}, "method": {"name": "r²SCAN supercell at one k-point, searched from several starting structures in PBEsol, corrected for its size, and set against HSE06's band edges", "program": "VASP 6.6.1, with our DFT code for the band edges and the permittivity, and pydefect 0.10.1 for the correction", "known_error": "This sort of defect wasn't checked systematically, but donors' levels deeper than 0.1 eV were 0.4 eV from measured ones on average, and anion vacancies' 0.6 eV; formation energies were 0.5 eV off for Schottky and Frenkel pairs, nearly all in halides, and a like calculation of neutral oxygen vacancies was 0.8 eV off."}, "notes": ["Charges from +2 to −4 were calculated, in a supercell of 80 atoms whose images lie 9.9 Å apart. There, at one mean-value k-point, away from Γ, VASP relaxed 27 defect structures with PBEsol, and then, with r²SCAN, the best at each charge that the defect held. A relaxation stops, often at its first step in the second functional, once it is predicted to gain under 4 meV more in the first or 8 meV in the second, and that gain is counted. One that runs out of steps may have up to 50 meV left. The size correction (after Kumagai and Oba) uses a static permittivity of 17 to 46 by axis.", "Each charge's spin was chosen in PBEsol, at a k-point that splits degenerate levels, so a higher one may be the true one. Only the nearest neighbours are listed, so longer bonds may be left out.", "The remaining notes are on the crystal's structure and ground state.", "r²SCAN puts Cu's and Ag's filled d levels too high, so such a compound's gap is typically 0.8 to 1.5 eV too narrow, and can close."], "caution": "Some of these results are doubtful; see the notes after them.", "values": {"host_band_gap_eV": 1.45, "stable_charges": [0, -1, -2, -3, -4], "further_charges_may_be_stable": true, "transition_levels": [{"charges": "0/-1", "above_valence_band_eV": null, "below_conduction_band_eV": null}, {"charges": "-1/-2", "above_valence_band_eV": 0.14, "below_conduction_band_eV": 1.31}, {"charges": "-2/-3", "above_valence_band_eV": 0.99, "below_conduction_band_eV": 0.46}, {"charges": "-3/-4", "above_valence_band_eV": 1.25, "below_conduction_band_eV": 0.21}], "formation_energy_with_fermi_level_at_valence_band_top_eV": {"0": null, "-1": 3.0, "-2": 3.14, "-3": 4.13, "-4": 5.38}, "formation_energy_with_fermi_level_in_mid_gap_eV": 1.69, "growth_for_these_energies": {"favours_the_defect": "most", "chemical_potentials_from_elements_at_0_K_eV": {"Cu": 0.0, "V": -4.79}, "in_equilibrium_with": ["elemental Cu", "solid Cu₂V₂O₇ from the Materials Project"]}, "opposite_growth": {"chemical_potentials_from_elements_at_0_K_eV": {"Cu": 0.0, "V": -4.62}, "in_equilibrium_with": ["elemental Cu", "solid V₆O₁₃ from the Materials Project"], "adds_to_formation_energy_eV": 0.18}, "unpaired_electrons": {"-1": 1, "-2": 2, "-3": 1, "-4": 0}, "capture_of_a_carrier": {"charge_before": -3, "captures": "hole", "zero_phonon_line_eV": 0.99, "relaxation_energy_eV": 0.01, "mean_phonon_energy_meV": null, "huang_rhys_factor": null, "classical_barrier_to_nonradiative_capture_eV": null, "emission_peak_if_radiative_eV": 0.98, "emission_width_at_300_K_eV": 0.05}}, "structure": {"cell": {"a": 4.929, "c": 14.059}, "sites": [["Cu", "6c", 0, 0, 0.1415], ["V", "6c", 0, 0, 0.3552], ["O", "18f", 0.0078, 0.37, 0.9237]], "relaxed_in": "r²SCAN", "starting_structure": "a calculated one from the Materials Project"}, "ground_state": {"method": "r²SCAN", "program": "our DFT code", "energy_above_hull_meV_per_atom": 0, "magnetic_order": "none"}, "notes_on_the_results": {"notes": ["Aligned by the mean electrostatic potential, HSE06's valence-band top lies 0.66 eV below r²SCAN's, and its conduction-band bottom 0.09 eV above r²SCAN's, whose gap is 0.71 eV with the supercell's settings. Unless it is said below, a deep level stays put while those edges move, so its depth changes by that edge's shift.", "The level (0/−1) isn't given: a further hole may well be held like the one before it, but this method can't show how deeply. It isn't known whether the defect can turn positive. At a charge of −1 the hole has a wide orbital made of the band's own states, so that hole's energy is counted from the valence-band top, and moves with it from r²SCAN to HSE06. It isn't clear whether one of its orbitals shifts with a band edge from r²SCAN to HSE06, which leaves its deepest level unsettled.", "At a charge of −4, it has 3 O at 1.87 Å, where V had 6 O at 1.77 to 2.07 Å (of which 3 O are now 2.90 to 2.93 Å away), and lies 0.9 Å off the site. At a charge of −3, with one unpaired electron and 35% of the atoms' spin on three Cu and four V, it has 3 O at 1.84 to 1.87 Å, where V had 6 O at 1.77 to 2.07 Å (of which 3 O are now 2.84 to 2.91 Å away), and lies 0.8 Å off the site. At a charge of −2, with two unpaired electrons, it has 6 O at 1.96 to 2.17 Å, where V had 6 O at 1.77 to 2.07 Å. At a charge of −1, with one unpaired electron and 47% of the atoms' spin on three Cu, it has 6 O at 1.96 to 2.18 Å, where V had 6 O at 1.77 to 2.07 Å.", "At a charge of −3 the defect can capture a hole from the valence-band top, which frees 0.99 eV. The atoms then move, by 7.3 amu^½ Å in mass-weighted distance, and give 0.01 eV to phonons, so the emission peaks at 0.98 eV. They relax too little within the cell for the phonons' energy to be told from noise, but by a classical estimate the band is 0.05 eV wide at half its height at 300 K. The two states' parabolas cross 24.1 eV up, which is the classical barrier to capture without light. Any error in HSE06's gap passes into these energies. With so little relaxation the barrier can't be told from noise either. In our tests in GaN, this method's emission peaks were 0.15 to 0.9 eV too low.", "Where Cu has a partly filled d or f shell, its levels are less sure, since r²SCAN misplaces such a shell. That near the conduction-band bottom, and at so high a charge, (−3/−4) may not lie in the gap at all, given the error of the correction for the cell's size.", "These further numbers aren't settled. By r²SCAN's own states, at +2, 0, −1, −2, −3 and −4, (0/−1) lies 1.50 eV inside the valence band. A carrier in a wide orbital is counted from its band edge there, and moves with it from r²SCAN to HSE06. The energy of so spread a hole depends on the cell. At its one k-point, the perfect crystal's highest filled level lies 0.03 eV below the valence-band top.", "These numbers aren't settled, and are only for information. With the Fermi level at the valence-band top, the formation energy came out at 2.96 eV or less at a charge of 0. A bound isn't a run's energy, but that of the next charge with a weakly bound carrier added.", "With the Fermi level at the valence-band top, the formation energy is 4.53 eV at a charge of +2. By these runs that charge is never stable, and in a larger cell the defect may not keep it.", "O₂ is taken as no richer than at 1000 K and 1 bar, and all else is at 0 K. With the Fermi level less than 0.11 eV below the conduction-band bottom its energy is below zero, so it would form until it had pushed the Fermi level back."]}, "run_times": {"this_property": ["Our DFT code, r²SCAN single point (10 atoms, 98 k-points): 5 s on 4 vCPUs (AMD EPYC).", "Our DFT code, HSE06 single point with band energies (10 atoms, 196 k-points, bands at 6 k-points): 85 s on 16 vCPUs (AMD EPYC).", "Our DFT code, r²SCAN single point with band energies (10 atoms, 200 k-points, bands at 4 k-points): 5 s on 4 vCPUs (AMD EPYC).", "Our DFT code, r²SCAN DFPT Γ-point phonons, permittivity and Born charges with their ground state (10 atoms, 432 k-points, further k-points of its own for the field's response): 3.4 min on 4 vCPUs (Intel Xeon Platinum 8259CL).", "pydefect, finite-size charge corrections, 31 runs: 2 to 4 s each on 4 vCPUs, summing to 86 s.", "Its runs, timed or not, include those on the perfect crystal, and any on an element, but not those behind its hull of competing phases."]}}